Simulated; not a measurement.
{"formula": "CaHgF6", "space_group": "R-3", "property": "refractive index and optical absorption", "method": {"name": "r²SCAN by independent particles, moved to HSE06's gap, without excitons, local fields, phonons or spin–orbit coupling", "program": "dft", "known_error": "We have no test on magnets, and in our tests on 54 other crystals with direct gaps over 1.2 eV, it missed the refractive index measured below the gap by 3% on average."}, "notes": ["In a magnet one shift for all transitions is crude, and those within an ion's own shell, which colour many such crystals, are missing. If p, d or f levels of Hg form a band edge, spin–orbit coupling mixes them, which can brighten a weak or forbidden transition, though not one that parity forbids.", "The onsets share the error of HSE06's gap. We have no test on such magnets, and in our tests on 44 magnetic insulators of 3d metals HSE06 missed the measured gap by 0.7 eV on average.", "Coordinates of k are in the reciprocal axes of the conventional cell.", "The remaining notes are on the crystal's structure and ground state.", "The gap of a halide in r²SCAN is typically 25 to 35% too narrow, by our tests.", "r²SCAN can choose the wrong magnetic order, or give one to a crystal that really has none."], "caution": "The crystal's structure or ground state is in some doubt; see the notes after the results.", "values": {"refractive_index_at_long_wavelengths": 1.8, "electronic_permittivity": 3.24, "refractive_index_at_589_nm": 1.92, "refractive_index_at_589_nm_by_polarisation": {"across c": 1.89, "along c": 1.96}, "birefringence_at_long_wavelengths": 0.05, "birefringence_at_589_nm": 0.064, "abbe_number": null, "onset_of_direct_absorption_at_1_per_μm_eV": 3.33, "onset_above_band_gap_eV": 0.89, "onset_of_direct_absorption_at_10_per_μm_eV": 3.42, "direct_absorption_at_589_nm_per_μm": 0, "efficiency_of_an_ideal_solar_cell_0.5_μm_thick_by_direct_absorption_percent": 1.5}, "structure": {"cell": {"a": 5.257, "c": 15.483}, "sites": [["Ca", "3a", 0, 0, 0], ["Hg", "3b", 0, 0, 0.5], ["F", "18f", 0.0064, 0.3189, 0.42]], "relaxed_in": "r²SCAN", "starting_structure": "a calculated one from the Alexandria database"}, "ground_state": {"method": "r²SCAN", "program": "dft", "energy_above_hull_meV_per_atom": 101, "magnetic_order": "ferromagnetic", "kind_of_order_is_decided_in_this_method": false}, "notes_on_the_results": {"notes": ["Every transition is moved up by 1.45 eV, which makes the least direct gap 3.23 eV, as in HSE06. The band gap in HSE06 is 2.44 eV, and without a phonon or the flip of a spin nothing is absorbed between the two.", "The transition across r²SCAN's least direct gap, at the zone-boundary point k = (0, 0.5, 1), is forbidden or nearly so: its Kane energy 2|p|²/m is under 0.01 eV. The first transition at that point whose mean Kane energy is 1 eV or more lies 1.66 eV higher.", "The polarisations' onsets lie close together: their spread, from where one reaches 1 per μm to where all do, is 0.03 eV.", "Up to 10 eV, the mean ε₂, smoothed by 0.1 eV, has peaks of 4.9 at 3.8 eV and 9.8 at 5.1 eV.", "The mean index rises by 0.1133 from 656 to 486 nm, for an Abbe number of 8.1, which doesn't count, since with the flip of a spin the crystal could absorb some of that light across its band gap.", "Sunlight (AM1.5G) offers 7.0 mA/cm² above the band gap of 2.44 eV, of which a film 500 nm thick on a mirror, with no reflection at its front, absorbs 0.8 by direct transitions. With only the radiative loss of a perfect absorber with that gap, a film's efficiency would be 1.5%.", "The remaining notes are on the crystal's structure and ground state.", "The magnetic order is undecided, since the lowest states are too close to rank with confidence.", "The gap depends on the order: in r²SCAN and on the same k-points, another state, with opposed spins and no net moment, has a gap that is 0.17 eV wider."]}, "run_times": {"this_property": ["HSE06 single point with band energies (8 atoms, 4×4×4 k-mesh, bands at 1 k-point, spin-polarised): 17 s on 16 vCPUs (Intel Xeon).", "r²SCAN single point with independent-particle optics (8 atoms, 400 k-points, 69 bands, k·p interpolation between the k-points, spin-polarised): 90 s on 4 vCPUs (Intel Xeon).", "r²SCAN single point with independent-particle optics (8 atoms, 400 k-points, 1 k-point for the optics, 18 empty bands, spin-polarised): 61 s on 4 vCPUs (Intel Xeon).", "Together these used 15 vCPU-minutes."]}}